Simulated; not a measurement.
{"formula": "Au2SnS3", "space_group": "Cmc2_1", "property": "refractive index and optical absorption", "method": {"name": "r²SCAN+rVV10 by independent particles, moved to HSE06's gap, without excitons, local fields, phonons or spin–orbit coupling", "program": "dft", "known_error": "In our tests on 54 crystals with direct gaps over 1.2 eV, it missed the refractive index measured below the gap by 3% on average, while Abbe numbers were about a quarter too high, and absorption near the edge was often only half the measured."}, "notes": ["Local fields would lower the index and the absorption most for light polarised perpendicular to its layers. In our tests on four layered semiconductors, that index less the one within the layers was 0.2 to 0.6 too high, so a large birefringence may be half the real one, and a small one many times too small or of the wrong sign. If p, d or f levels of Au form a band edge, spin–orbit coupling mixes them, which can brighten a weak or forbidden transition, though not one that parity forbids, and can shrink the spread between polarisations.", "The onsets share the error of HSE06's gap. In our tests on 150 semiconductors to which it gave 1 to 4 eV, HSE06 missed the measured gap by 0.3 eV on average, and was up to about 1 eV too narrow in ionic ones.", "Coordinates of k are in the reciprocal axes of the conventional cell.", "The remaining notes are on the crystal's structure and ground state.", "The gap in r²SCAN+rVV10 is typically 20 to 30% too narrow, by our tests."], "caution": "Some of these results are doubtful; see the notes after them.", "structure": {"cell": {"a": 11.494, "b": 8.135, "c": 6.391}, "sites": [["Au", "8b", 0.1495, 0.0057, 0], ["Sn", "4a", 0, 0.3532, 0.3381], ["S", "4a", 0, 0.3658, 0.7202], ["S", "8b", 0.1757, 0.2013, 0.2564]], "relaxed_in": "r²SCAN+rVV10", "starting_structure": "a calculated one from the Alexandria database"}, "values": {"refractive_index_at_long_wavelengths": 2.6, "electronic_permittivity": 6.78, "refractive_index_at_589_nm": 2.84, "refractive_index_at_589_nm_by_polarisation": {"along a": 2.7, "along b": 2.93, "along c": 2.87}, "birefringence_at_long_wavelengths": 0.241, "birefringence_at_589_nm": 0.226, "abbe_number": null, "onset_of_direct_absorption_at_1_per_μm_eV": 2.51, "onset_above_band_gap_eV": 0.52, "onset_of_direct_absorption_at_10_per_μm_eV": 3.14, "direct_absorption_at_589_nm_per_μm": 0.053, "efficiency_of_an_ideal_solar_cell_0.5_μm_thick_by_direct_absorption_percent": 10.4}, "ground_state": {"method": "r²SCAN+rVV10", "program": "dft", "energy_above_hull_meV_per_atom": 94, "magnetic_order": "none"}, "notes_on_the_results": {"notes": ["Every transition is moved up by 0.60 eV, which makes the least direct gap 2.02 eV, as in HSE06. The band gap in HSE06 is 1.99 eV, and without phonons nothing is absorbed between the two.", "The transition across r²SCAN+rVV10's least direct gap, at a point near k = (0, 0.13, 0), is weak: its Kane energy 2|p|²/m is 0.03 eV, as a mean over polarisations (0.08 along a, 0.00 along b and 0.00 along c). The first transition at that point whose mean Kane energy is 1 eV or more lies 1.27 eV higher.", "Direct absorption that is under 1 per μm, but can still matter in a thick piece, begins at the least direct gap of 2.02 eV.", "Some polarisation reaches 1 per μm at 2.48 eV, and at 2.75 eV all of them do, a spread of 0.27 eV. By axis, it is first reached at 2.48 eV along a, 2.75 eV along b and 2.51 eV along c.", "Up to 9 eV, the mean ε₂, smoothed, has peaks of 8.1 at 4.3 eV and 9.1 at 5.5 eV.", "Light of 589 nm lies above the direct gap, so the index there is the real part of a complex one, which we haven't tested and which can change fast with the wavelength. The mean index rises by 0.2870 from 656 to 486 nm, for an Abbe number of 6.4, which doesn't count, since the crystal absorbs at or near those wavelengths.", "Sunlight (AM1.5G) offers 14.8 mA/cm² above the band gap of 1.99 eV, of which a film 500 nm thick on a mirror, with no reflection at its front, absorbs 6.8. With only the radiative loss of a perfect absorber with that gap, a film's efficiency would be 10.4%.", "Spin–orbit coupling, which is left out, narrows the least direct gap by 0.07 eV, and may move the onsets by as much.", "The remaining notes are on the crystal's structure and ground state.", "The crystal's relaxation moved far from the starting structure.", "Learned potentials relaxed some other structures of this formula and put them higher, and DFT didn't calculate them, so one may still be lower."]}, "run_times": {"this_property": ["HSE06 single point with band energies (12 atoms, 75 k-points, bands at 5 k-points): 43 s on 16 vCPUs (AMD EPYC).", "r²SCAN+rVV10 single point with independent-particle optics, 2 runs (12 atoms, 72 k-points): 34 s (1 k-point for the optics, 19 empty bands) and 7.0 min (55 empty bands) on 4 vCPUs (AMD EPYC).", "Together these used 42 vCPU-minutes."]}}